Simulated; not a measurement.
{"title": "A matched pair for the selective deposition of HfO₂: Hf(NEtMe)₄, with AcOH as the inhibitor, on Cu(111) and on SiO₂", "precursor": "Hf(NEtMe)₄ [tetrakis(ethylmethylamido)hafnium]", "inhibitor": "AcOH [acetic acid]", "co-reactant": "H₂O [water]", "series": ["Selective deposition: each precursor, after AcOH [acetic acid], on two surfaces. The first is bare Cu(111), and the second is amorphous SiO₂ with 4.1 OH per nm²", "Selective deposition: Hf(NEtMe)₄ [tetrakis(ethylmethylamido)hafnium], after each inhibitor, on two surfaces. The first is bare Cu(111), and the second is amorphous SiO₂ with 4.1 OH per nm²"], "method": "Plane-wave PAW DFT, on periodic slabs. Learned potentials quenched any glass and proposed the poses and paths, and r²SCAN+rVV10 refined the lowest, so it gives the structures, bond lengths and charges. The other functionals' energies are single points on those structures, with hybrids only where the slab has a gap. A lower pose or path may exist, and only a few sorts of first reaction were searched. On a layer those were up to three sorts at what is left of the surface, and one attack on the inhibitor.", "known_errors": "Such calculations failed our test of whether they predict a measured selectivity. A kinetic rule, which we fixed beforehand, turned their energies into a call of growth on one surface, on the other, or with no selectivity. It was right for 22 of 50 published cases (44%), where always saying “no selectivity” is right for 25. Of the 25 selective cases it got 6 and had 3 backwards, and it called 9 of the other 25 selective. Where all the functionals agreed it was right for 19 of 38. On 24 further cases it got 11, as does that same guess. This tests the slabs, the energies and that rule together, and says nothing of any one energy's accuracy. The simpler comparisons of rates that are given here weren't tested themselves, and neither they nor the methods' agreement should be read as a forecast of whether or where a film grows. Each surface is one small, ideal patch, which is taken to stay as it is. A rate is that of the most reactive site that was found, however scarce, so a face with few such sites can seem as reactive as one with many. Steps, grain boundaries, dirt, later reactions, the precursor's decomposition in the gas and the growth of nuclei are left out, so a ratio of first steps' rates isn't a film's selectivity. This method's transition states missed our check against measurements: r²SCAN+rVV10 put 18 of 19, mostly of small molecules on silicon and metals, lower against the gas than experiments do, and was off by 0.38 eV on average (76% of their mean size, or 3.7 decades in a rate at 250 °C), and rev-vdW-DF2 by 0.30 eV (59%). A second check judged r²SCAN+rVV10's mean errors by pass marks that we fixed beforehand. Its measurements are mostly of small molecules, and its desorptions mostly of weakly bound ones, near 200 K. The 55 free-energy barriers to desorption from metals were 22% off, mostly too high, which passes, but is no better than guessing one value for all (rev-vdW-DF2 was 30% off, mostly too low, and misses). Without Au and Ag r²SCAN+rVV10's error is 32%, which would miss. The 31 on bare oxides and graphite were 18% off, which passes (rev-vdW-DF2 was 29% off, and misses). The 20 prefactors of desorption were 1.5 decades off, mostly too high, which only just passes, but is no better than guessing one value for all. The 16 free-energy barriers to a first reaction on metals were 26% off, mostly too low, which misses (rev-vdW-DF2 was 26% off, mostly too low, and misses). The 14 free-energy barriers to a layer's decomposition on metals were 51% off, mostly too high, which misses, and is no better than guessing one value for all (rev-vdW-DF2 was 50% off, and misses). The worst was four times too high, in a perfect layer that left its fragments no free site, and 3 more layers gave no value. The 10 chances that a precursor reacts at a collision were 4.2 decades off, too high in 8, which misses, and is no better than guessing one value for all (rev-vdW-DF2 was 4.0 decades off, too high in 8, and misses). About half of those references are our estimates from the dose that saturates a face, whereas the calculation is for its best site. The 12 chances that H₂ or CH₄ reacts at a collision with a metal were 1.6 decades off, too high in 12, which passes (rev-vdW-DF2 was 1.0 decades off, too high in 10, and passes). The 43 full layers' densities were 27% off, which misses. On metals the outcome was right for 42 of 43 molecules that react on heating, and 18 of 27 that leave whole, which misses. Another 5 of its slowest cases hadn't ended. No rate was checked for a precursor of Mo, Ru or Hf, on a native oxide, or for any precursor on a layer. The SiO₂ slab isn't in its lowest form. The values here count from the slab as it was prepared, unless they say otherwise.", "definitions": "Energies are electronic ones, in eV, with no zero-point term. A binding energy, a top and a reaction energy count from the surface and the molecule apart, and are negative where they lie lower. A reaction's top is its highest saddle, or what stands in for one, and its products may lie higher still. Its barrier is that top above the whole molecule's bound state, as it's given. No barrier was searched between that state and the gas or a path's start, so the desorption barrier is taken as the binding's size. A reaction's values are those of the site where its path was followed, and its product may lie lower at another. A table of the fastest reaction's rates takes each method's own fastest at each temperature. But on a layer each reaction's way in from the gas was followed too, and gives the top where it's the harder step. A layer's loss counts from the intact layer, with any co-reactant apart. It's that of one of the better-held molecules, so a weaker one may go sooner, and the last ones later. A method that has no value for it is given r²SCAN+rVV10's in the fates. Those and the uptakes are a freshly dosed layer's, before any co-reactant. A star marks what is bound to the surface, and ·H a molecule or ligand that has taken up a hydrogen.", "rates": {"about": "Rates are by transition-state theory, from each named method's energies on r²SCAN+rVV10's structures, with a value for each temperature. The spread is the range of the methods' logarithms. rev-vdW-DF2 and optB88-vdW are close kin, so their agreement shows little. Gases are ideal, with their translation, rigid rotation, symmetry number and spin. Calculated vibrations are r²SCAN+rVV10's harmonic ones, of the whole molecule and of the surface's light atoms that it engages. A small imaginary one counts as real, and any under 50 cm⁻¹ is raised to that. Estimated vibrations come from a rule of ours, which turns a gas's rigid motions into soft vibrations and is fitted to calculated ones, so their prefactors are only typical ones. On 919 calculated states, most of them outside that fit, it misses the free energy's thermal part by 12% on average (about 13-fold in a rate at 280 °C), and by far more with bulky ligands, so it's shifted to match a like calculated state where there is one. For a bulky precursor that is bonded or reacting on an insulator's layer, that shift instead comes from fits of ours to how tightly its structure is held, made on about 4,000 calculated states. With each face left out in turn, they miss those states' thermal part by 5% on average (about threefold in a rate at 250 °C). They're less sure in the most crowded states, and at a top that is no saddle. On a conductor's layer the same fits are used, and are less sure, since they were made on insulators. They're corrected there by half of their mean miss on the clean face, for that precursor or else for others. Every site is taken to cover 0.2 nm², to match the calculated one, to ignore its neighbours and to trap each molecule that strikes it while it's empty. Desorption follows from that by detailed balance. “At once” marks a constant over kT/h, about 10¹³ s⁻¹, where this theory fails and no spread is given. A reaction's rate is how fast an unreacted site is converted for good, if that were its only reaction. A product can fall back until its by-product leaves, or until a further step uses it up, which is assumed to take a second. Only the time that a site spends unreacted is counted, so a rate can exceed that step's. A reaction with no barrier, whose product lies below the bound molecule, is taken straight from the gas, with no wait as that molecule, so its rate is an upper limit. A layer's group that leaves as a molecule counts as lost only once it's in the gas. An H atom that splits off an arriving molecule on a metal is assumed not to return. The rate includes the wait for a molecule, so it can't exceed the collisions, and methods that all reach that limit may still differ on the barrier. Tunnelling, other conformers and a weakly bound molecule's free gliding are left out, so the spread isn't the whole error. These are single steps on an ideal face, and not rates of growth.", "celsius": [150, 250, 350], "pressures_Pa": {"precursor": 10, "inhibitor": 100, "co-reactant": 100}}, "surfaces": {"Cu(111)": {"is": "bare Cu(111)", "work_function_eV": {"r²SCAN+rVV10": 4.94}}, "SiO₂": {"is": "amorphous SiO₂ with 4.1 OH per nm²", "note": "This is one patch of 1.5 nm² of one glass, whose sites differ from each other and from other patches'. It has strained small rings, and hollows about 5 Å deep.", "slab's_band_edges_from_the_vacuum_eV": {"r²SCAN+rVV10": {"highest_filled": -8.15, "lowest_empty": -1.93}, "HSE06-D3(BJ)": {"highest_filled": -9.09, "lowest_empty": -1.75}}}}, "precursor_on_the_clean_surfaces": {"Cu(111)": {"whole_molecule": {"held_by": "3 bonds between its Hf and the face's Cu and 2 bonds between its N and the face's Cu", "shortest_distances_Å": {"its Hf to the face's Cu": 3.02, "its N to the face's Cu": 2.22}, "its_most_stretched_bond": "Hf–N, by 4%", "bader_charge_of_the_bound_molecule_e": 0.11, "binding_energy_eV": {"r²SCAN+rVV10": -1.93, "rev-vdW-DF2": -1.32, "optB88-vdW": -1.54, "spread": "0.61 eV (32%)"}, "vibrations": "calculated", "desorption": {"log10_prefactor_per_second_at_250_C": 21.7, "log10_rate_constant_per_second": {"r²SCAN+rVV10": [-0.3, 3.9, 6.7], "rev-vdW-DF2": [6.9, 9.7, 11.6], "optB88-vdW": [4.3, 7.7, 9.9], "spread": [7.2, 5.8, 4.9]}}}, "fastest_reaction_by_r²SCAN+rVV10_at_250_C": {"equation": "Hf(NEtMe)₄ → C₁₂H₃₁HfN₄* + H*, by C–H scission", "doubts": ["Some of these results are doubtful; see the notes after them."], "sort": "scission of one of its C–H bonds", "lengths_at_its_top_Å": {"C–H, parting": 1.64}, "bader_charge_of_the_gas's_atoms_at_its_end_e": 0.3, "reaction_energy_eV": {"r²SCAN+rVV10": -1.64, "rev-vdW-DF2": -1.05, "optB88-vdW": -1.23, "spread": "0.59 eV (36%)"}, "vibrations": "calculated and estimated", "log10_prefactor_per_second_at_250_C": 13.6, "notes_on_the_results": {"doubts": ["By r²SCAN+rVV10 at 250 °C its H could return within a second, so its rate holds only if that H is carried off."]}}, "other_reactions": [{"equation": "Hf(NEtMe)₄ → Hf(NEtMe)₃* + NEtMe*", "doubts": ["Some of these results are doubtful; see the notes after them."], "r²SCAN+rVV10": {"reaction_energy_eV": -2.09}, "notes_on_the_results": {"doubts": ["At 250 °C its product mostly falls back.", "Its reaction energy is that of a lower form of the product, to which no way was calculated."]}}]}, "SiO₂": {"cell": "1.45 nm², 101 atoms before the gas, 1×1 k-points and 540 eV", "whole_molecule": {"held_by": "1 bond between its N and the face's Si, 1 bond between its Hf and the face's O and 1 hydrogen bond between its N and the face's H", "shortest_distances_Å": {"its N to the face's Si": 1.88, "its Hf to the face's O": 2.26, "its N to the face's H": 1.71}, "its_most_stretched_bond": "Hf–N, by 10%", "bader_charge_of_the_bound_molecule_e": 0.15, "binding_energy_eV": {"r²SCAN+rVV10": -1.71, "rev-vdW-DF2": -1.52, "optB88-vdW": -1.96, "HSE06-D3(BJ)": -1.72, "ωB97M-V": -1.78, "spread": "0.44 eV (26%)"}, "vibrations": "calculated", "desorption": {"log10_prefactor_per_second_at_250_C": 22.7, "log10_rate_constant_per_second": {"r²SCAN+rVV10": [4.2, 7.7, 10.1], "rev-vdW-DF2": [6.4, 9.5, 11.6], "optB88-vdW": [1.2, 5.3, 8.1], "HSE06-D3(BJ)": [4.0, 7.6, 10.0], "ωB97M-V": [3.2, 7.0, 9.5], "spread": [5.2, 4.2, 3.5]}}}, "fastest_reaction_by_r²SCAN+rVV10_at_250_C": {"equation": "O–H* + Hf(NEtMe)₄ → O–Hf(NEtMe)₃* + HNEtMe, with further changes of bonds", "doubts": ["Some of these results are doubtful; see the notes after them."], "sort": "exchange of its NEtMe with the face's O–H", "reaction_energy_with_the_by_product_in_the_gas_eV": {"r²SCAN+rVV10": -2.05, "rev-vdW-DF2": -2.0, "optB88-vdW": -2.23, "HSE06-D3(BJ)": -2.17, "ωB97M-V": -2.01, "spread": "0.23 eV (11%)"}, "desorption_barrier_of_the_by_product_eV": {"r²SCAN+rVV10": 1.4, "rev-vdW-DF2": 1.27, "optB88-vdW": 1.49, "HSE06-D3(BJ)": 1.35, "ωB97M-V": 1.51, "spread": "0.24 eV (17%)"}, "vibrations": "calculated", "notes_on_the_results": {"doubts": ["No barrier was found on the path to its product, so its rate is an upper limit.", "Bonds other than its own changed too, and the energies include that."]}}}}, "inhibitor_on_the_clean_surfaces": {"Cu(111)": {"cell": "0.88 nm², 64 atoms before the gas, 4×4 k-points and 540 eV", "whole_molecule": {"held_by": "1 bond between its O and the face's Cu", "shortest_distances_Å": {"its O to the face's Cu": 2.08}, "bader_charge_of_the_bound_molecule_e": -0.03, "binding_energy_eV": {"r²SCAN+rVV10": -0.67, "rev-vdW-DF2": -0.47, "optB88-vdW": -0.52, "spread": "0.20 eV (30%)"}, "vibrations": "calculated", "desorption": {"log10_prefactor_per_second_at_250_C": 16.1, "log10_rate_constant_per_second": {"r²SCAN+rVV10": [9.0, 10.4, 11.3], "rev-vdW-DF2": [11.4, 12.3, 12.9], "optB88-vdW": [10.8, 11.8, 12.5], "spread": [2.4, 1.9, 1.6]}}}, "fastest_reaction_by_r²SCAN+rVV10_at_250_C": {"equation": "AcOH → OAc* + H*, by O–H scission", "doubts": ["Some of these results are doubtful; see the notes after them."], "sort": "scission of its O–H bond", "lengths_at_its_top_Å": {"O–H, parting": 1.51}, "bader_charge_of_the_gas's_atoms_at_its_end_e": -0.95, "reaction_energy_eV": {"r²SCAN+rVV10": -1.16, "rev-vdW-DF2": -0.72, "optB88-vdW": -0.79, "spread": "0.44 eV (38%)"}, "vibrations": "calculated", "log10_prefactor_per_second_at_250_C": 13.1, "notes_on_the_results": {"doubts": ["By r²SCAN+rVV10 at 250 °C its H could return within a second, so its rate holds only if that H is carried off."]}}, "other_reactions": [{"equation": "AcOH → C₂H₃O₂* + H*, by C–H scission", "r²SCAN+rVV10": {"reaction_energy_eV": -0.23}}]}, "SiO₂": {"cell": "1.45 nm², 101 atoms before the gas, 1×1 k-points and 540 eV", "whole_molecule": {"held_by": "2 hydrogen bonds between its O and the face's H and 1 hydrogen bond between its H and the face's O", "shortest_distances_Å": {"its O to the face's H": 1.74, "its H to the face's O": 1.82}, "bader_charge_of_the_bound_molecule_e": 0.03, "binding_energy_eV": {"r²SCAN+rVV10": -1.1, "rev-vdW-DF2": -1.05, "optB88-vdW": -1.18, "HSE06-D3(BJ)": -1.12, "ωB97M-V": -1.06, "spread": "0.13 eV (12%)"}, "vibrations": "calculated", "desorption": {"log10_prefactor_per_second_at_250_C": 17.8, "log10_rate_constant_per_second": {"r²SCAN+rVV10": [5.9, 8.2, 9.7], "rev-vdW-DF2": [6.5, 8.7, 10.1], "optB88-vdW": [4.9, 7.4, 9.0], "HSE06-D3(BJ)": [5.7, 8.0, 9.6], "ωB97M-V": [6.4, 8.6, 10.0], "spread": [1.6, 1.3, 1.1]}}}, "fastest_reaction_by_r²SCAN+rVV10_at_250_C": {"equation": "OH* + AcOH → OAc* + H₂O", "sort": "condensation of its O–H with the face's O–H group", "lengths_at_its_top_Å": {"O–H, parting": 1.17, "Si–O, parting": 1.78, "H–O, forming": 1.22, "Si–O, forming": 1.84}, "reaction_energy_with_the_by_product_in_the_gas_eV": {"r²SCAN+rVV10": 0.02, "rev-vdW-DF2": 0.08, "optB88-vdW": -0.01, "HSE06-D3(BJ)": 0.03, "ωB97M-V": -0.02, "spread": "0.10 eV"}, "the_same_with_the_product_settled_to_a_lower_form_which_the_rates_do_not_use_eV": {"r²SCAN+rVV10": -0.14, "rev-vdW-DF2": -0.14, "optB88-vdW": -0.2, "HSE06-D3(BJ)": -0.17, "ωB97M-V": -0.16, "spread": "0.06 eV (43%)"}, "desorption_barrier_of_the_by_product_eV": {"r²SCAN+rVV10": 0.55, "rev-vdW-DF2": 0.53, "optB88-vdW": 0.59, "HSE06-D3(BJ)": 0.54, "ωB97M-V": 0.48, "spread": "0.11 eV (20%)"}, "vibrations": "calculated", "log10_prefactor_per_second_at_250_C": 12.2}, "other_reactions": [{"equation": "AcOH → OAc* + H*, by O–H scission, opening one of the face's Si–O bonds", "doubts": ["Its top is the highest structure on the lowest way through all that DFT's search calculated, and may be no true saddle.", "Some of these results are doubtful; see the notes after them."], "r²SCAN+rVV10": {"reaction_energy_eV": -0.92}, "notes_on_the_results": {"doubts": ["At 250 °C its product mostly falls back.", "Its top has no imaginary vibration among the atoms that were moved, so it's very flat, or needs more of the face to move."]}}]}}, "inhibitor_layers": {"Cu(111)": {"form": "a layer of C₂H₃O₂ from AcOH, held by O–Cu bonds (AcOH → C₂H₃O₂* + ½ H₂)", "molecules_in_the_cell": 10, "molecules_per_nm2": 6.7, "height_Å": 4.5, "bonds_to_the_face": {"O–Cu": {"for_each_molecule": 2.2, "mean_Å": 2.01}}, "share_of_the_face_hidden_from_above": 0.97, "widest_opening_from_above_Å": 0.6, "widest_opening_with_one_missing_Å": 2.1, "energy_of_adding_the_first_eV": {"r²SCAN+rVV10": -0.81, "rev-vdW-DF2": -0.52, "optB88-vdW": -0.62, "spread": "0.29 eV (36%)"}, "loss_by_heat": {"equation": "C₂H₃O₂* → C₂H₃O* + O*", "doubts": ["An acid's layer on a metal may also decompose by C–H scission, which wasn't searched, and so may go far sooner than this.", "Some of these results are doubtful; see the notes after them."], "reaction_energy_eV": {"r²SCAN+rVV10": 2.23, "rev-vdW-DF2": 2.28, "optB88-vdW": 2.32, "spread": "0.09 eV (4%)"}, "vibrations": "calculated and estimated", "log10_rate_of_crossing_its_top_per_molecule_per_second": {"r²SCAN+rVV10": [-14.0, -8.8, -5.3], "rev-vdW-DF2": [-14.0, -8.8, -5.3], "optB88-vdW": [-14.5, -9.2, -5.6], "spread": [0.5, 0.4, 0.3]}, "notes_on_the_results": {"doubts": ["By r²SCAN+rVV10 at 250 °C its product mostly falls back, so its rate of crossing is an upper limit on its decomposing by this path.", "In C₂H₃O₂* → C₂H₃O* + O* nothing was followed to the gas. Its products lie where the path ended, which may be far above their lowest places. So the molecule may decompose nearly as fast as it crosses that top.", "At the top of C₂H₃O₂* → CH₃* + CO₂ one of the face's Cu atoms is pulled 3.0 Å out of it. The top's energy includes that, so it isn't the reaction's on a flat face."]}}, "loss_by_H₂O": {"equation": "C₂H₃O₂* + H₂O → AcOH + OH*", "doubts": ["Some of these results are doubtful; see the notes after them."], "reaction_energy_with_the_by_product_in_the_gas_eV": {"r²SCAN+rVV10": 0.68, "rev-vdW-DF2": 0.58, "optB88-vdW": 0.72, "spread": "0.14 eV (21%)"}, "vibrations": "calculated", "log10_rate_per_molecule_per_second": {"r²SCAN+rVV10": [-0.4, 0.9, 1.3], "rev-vdW-DF2": [-1.0, -0.6, -0.3], "optB88-vdW": [-1.1, -0.4, -0.1], "spread": [0.7, 1.5, 1.6]}, "notes_on_the_results": {"doubts": ["This is of H₂O's binding. The face has rearranged under the bound molecule, in that 2 of its Cu–O bonds parted. The binding includes that, and no barrier to it was searched for."]}}}, "SiO₂": {"form": "a layer of C₂H₃O₂ from AcOH, held by O–Si bonds, in place of some of the face's OH (AcOH + OH* → C₂H₃O₂* + H₂O)", "molecules_in_the_cell": 5, "molecules_per_nm2": 3.4, "height_Å": 2.2, "bonds_to_the_face": {"O–Si": {"for_each_molecule": 1.0, "mean_Å": 1.65}}, "hydrogen_bonds": {"the face's O–H to its O": {"for_each_molecule": 0.2, "mean_Å": 1.73}}, "share_of_the_face_hidden_from_above": 0.6, "widest_opening_from_above_Å": 4.5, "widest_opening_with_one_missing_Å": 7.0, "face's_protons_left_in_the_cell": {"O–H": 1}, "energy_of_adding_the_first_eV": {"r²SCAN+rVV10": -0.14, "rev-vdW-DF2": -0.14, "optB88-vdW": -0.2, "HSE06-D3(BJ)": -0.17, "ωB97M-V": -0.16, "spread": "0.06 eV (43%)"}, "loss_by_heat": {"equation": "C₂H₃O₂* + H* → AcOH", "doubts": ["Some of these results are doubtful; see the notes after them."], "reaction_energy_with_the_by_product_in_the_gas_eV": {"r²SCAN+rVV10": 1.58, "rev-vdW-DF2": 1.35, "optB88-vdW": 1.54, "HSE06-D3(BJ)": 1.57, "ωB97M-V": 1.6, "spread": "0.25 eV (16%)"}, "vibrations": "calculated", "log10_rate_per_molecule_per_second": {"r²SCAN+rVV10": [0.2, 3.3, 5.2], "rev-vdW-DF2": [2.6, 4.8, 6.3], "optB88-vdW": [0.8, 3.9, 5.8], "HSE06-D3(BJ)": [0.0, 2.8, 4.6], "ωB97M-V": [0.0, 3.3, 5.2], "spread": [2.6, 2.0, 1.7]}, "notes_on_the_results": {"doubts": ["The step C₂H₃O₂* + H* → AcOH uses up a cell's 1 remaining acidic H, so by itself it can take at most 1 of its 5 molecules, and only thins the layer.", "The layer is crowded, in that its weakest molecule gains 0.3 eV less than a lone one in r²SCAN+rVV10. Any one molecule's loss can relieve that, so a fast loss may only thin the layer."]}}, "loss_by_H₂O": {"equation": "C₂H₃O₂* + H₂O → AcOH + OH*", "doubts": ["Some of these results are doubtful; see the notes after them."], "reaction_energy_with_the_by_product_in_the_gas_eV": {"r²SCAN+rVV10": 0.1, "rev-vdW-DF2": 0.1, "optB88-vdW": 0.23, "HSE06-D3(BJ)": 0.15, "ωB97M-V": 0.18, "spread": "0.13 eV (130%)"}, "vibrations": "calculated", "log10_rate_per_molecule_per_second": {"r²SCAN+rVV10": [2.2, 2.0, 1.9], "rev-vdW-DF2": [1.5, 1.4, 1.3], "optB88-vdW": [1.3, 1.3, 1.2], "HSE06-D3(BJ)": [0.7, 0.7, 0.8], "ωB97M-V": [-0.1, 0.1, 0.3], "spread": [2.3, 1.9, 1.6]}, "notes_on_the_results": {"doubts": ["One of its bonds parts where no saddle was located, so its saddle is that of another stage.", "The layer is crowded, in that its weakest molecule gains 0.3 eV less than a lone one in r²SCAN+rVV10. Any one molecule's loss can relieve that, so a fast loss may only thin the layer."]}}}}, "precursor_on_a_full_layer": {"Cu(111)": {"not_searched": ["The products of scission of its Hf–NEtMe bond didn't keep their bonds as DFT relaxed them.", "The products of an attack at the O that anchors the inhibitor, with a ligand going to the face's Cu didn't keep their bonds as DFT relaxed them."], "whole_molecule": {"held_by": "no bond or hydrogen bond, going by distances", "shortest_distances_Å": {"its H to an inhibitor's H": 2.22}, "height_of_its_Hf_above_the_undisturbed_layer's_highest_heavy_atom_Å": 4.6, "bader_charge_of_the_bound_molecule_e": 0.01, "binding_energy_eV": {"r²SCAN+rVV10": -0.6, "rev-vdW-DF2": -0.5, "optB88-vdW": -0.81, "spread": "0.31 eV (52%)"}, "vibrations": "estimated", "desorption": {"log10_rate_constant_per_second": {"r²SCAN+rVV10": ["at once", "at once", "at once"], "rev-vdW-DF2": ["at once", "at once", "at once"], "optB88-vdW": [12.1, "at once", "at once"]}}}, "fastest_reaction_by_r²SCAN+rVV10_at_250_C": {"equation": "Hf(NEtMe)₄ → C₁₂H₃₁HfN₄* + H*, by C–H scission", "doubts": ["Some of these results are doubtful; see the notes after them."], "sort": "scission of one of its C–H bonds", "lengths_at_its_top_Å": {"C–H, parting": 1.75}, "reaction_energy_eV": {"r²SCAN+rVV10": 1.11, "rev-vdW-DF2": 1.29, "optB88-vdW": 0.92, "spread": "0.37 eV (33%)"}, "vibrations": "estimated", "log10_prefactor_per_second_at_250_C": 11.8, "notes_on_the_results": {"doubts": ["By r²SCAN+rVV10 at 250 °C its H could return within a second, so its rate holds only if that H is carried off.", "Its product has a HfC₁₂H₃₁N₄ with no bond to the face or the layer. Whether that would stay wasn't calculated.", "The search moved inhibitors by up to 2.6 Å across the face, and the energies include that. No barrier to those moves was calculated, so the layer may block more than this shows."]}}}, "SiO₂": {"note": "These take the layer as given, though r²SCAN+rVV10 doesn't show it to stay at 150 or 250 or 350 °C.", "cell": "1.45 nm², with 126 atoms in the slab and its layer, 1×1 k-points and a cutoff of 540 eV", "whole_molecule": {"held_by": "bonding of its Hf to an inhibitor's O", "shortest_distances_Å": {"its Hf to an inhibitor's O": 2.36}, "height_of_its_Hf_above_the_undisturbed_layer's_highest_heavy_atom_Å": 0.8, "bader_charge_of_the_bound_molecule_e": 0.06, "binding_energy_eV": {"r²SCAN+rVV10": -1.02, "rev-vdW-DF2": -0.86, "optB88-vdW": -1.3, "HSE06-D3(BJ)": -0.97, "ωB97M-V": -1.09, "spread": "0.44 eV (43%)"}, "vibrations": "estimated", "desorption": {"log10_prefactor_per_second_at_250_C": 20.6, "log10_rate_constant_per_second": {"r²SCAN+rVV10": [9.8, 11.9, "at once"], "rev-vdW-DF2": [11.7, "at once", "at once"], "optB88-vdW": [6.4, 9.1, 11.0], "HSE06-D3(BJ)": [10.3, 12.3, "at once"], "ωB97M-V": [9.0, 11.2, 12.7], "spread": [5.3, null, null]}}}, "other_reactions": [{"equation": "[C₂H₃O₂]* + Hf(NEtMe)₄ → NEtMe* + [C₂H₃O₂]Hf(NEtMe)₃, where the inhibitor's group is in square brackets", "doubts": ["Some of these results are doubtful; see the notes after them."], "r²SCAN+rVV10": {"reaction_energy_with_the_by_product_in_the_gas_eV": -0.96}, "notes_on_the_results": {"doubts": ["Its saddle wasn't followed down to the reactants and the products.", "Its saddle is so flat that the precursor's and the reacting atoms' vibrations show no unstable mode, so it may be only a shoulder.", "The surface without what leaves was built afresh from the undisturbed layer, which gave a lower form than the search's own. No path to that form was searched."]}}]}}, "precursor_on_a_layer_with_one_molecule_missing": {"Cu(111)": {"whole_molecule": {"held_by": "no bond or hydrogen bond, going by distances", "shortest_distances_Å": {"its H to an inhibitor's H": 2.27}, "height_of_its_Hf_above_the_undisturbed_layer's_highest_heavy_atom_Å": 3.8, "bader_charge_of_the_bound_molecule_e": 0.02, "binding_energy_eV": {"r²SCAN+rVV10": -0.79, "rev-vdW-DF2": -0.62, "optB88-vdW": -0.98, "spread": "0.36 eV (46%)"}, "vibrations": "estimated", "desorption": {"log10_rate_constant_per_second": {"r²SCAN+rVV10": [12.4, "at once", "at once"], "rev-vdW-DF2": ["at once", "at once", "at once"], "optB88-vdW": [10.1, 12.1, "at once"]}}}, "fastest_reaction_by_r²SCAN+rVV10_at_250_C": {"equation": "Hf(NEtMe)₄ → C₁₂H₃₁HfN₄* + H*, by C–H scission", "doubts": ["Some of these results are doubtful; see the notes after them."], "sort": "scission of one of its C–H bonds", "lengths_at_its_top_Å": {"C–H, parting": 1.86}, "reaction_energy_eV": {"r²SCAN+rVV10": -0.01, "rev-vdW-DF2": 0.17, "optB88-vdW": -0.22, "spread": "0.39 eV"}, "vibrations": "estimated", "log10_prefactor_per_second_at_250_C": 12.2, "notes_on_the_results": {"doubts": ["By r²SCAN+rVV10 at 250 °C its H could return within a second, so its rate holds only if that H is carried off.", "Its saddle wasn't followed down to the reactants and the products.", "Its product has a HfC₁₂H₃₁N₄ with no bond to the face or the layer. Whether that would stay wasn't calculated.", "The search moved inhibitors by up to 2.3 Å across the face, and the energies include that. No barrier to those moves was calculated, so the layer may block more than this shows."]}}, "other_reactions": [{"equation": "Hf(NEtMe)₄ → Hf(NEtMe)₃* + NEtMe*", "doubts": ["Some of these results are doubtful; see the notes after them."], "r²SCAN+rVV10": {"reaction_energy_eV": -1.3}, "notes_on_the_results": {"doubts": ["The search moved inhibitors by up to 2.7 Å across the face, and the energies include that. No barrier to those moves was calculated, so the layer may block more than this shows."]}}, {"equation": "[C₂H₃O₂]* + Hf(NEtMe)₄ → NEtMe* + [C₂H₃O₂]Hf(NEtMe)₃*, where the inhibitor's group is in square brackets", "doubts": ["Some of these results are doubtful; see the notes after them."], "r²SCAN+rVV10": {"reaction_energy_eV": -1.18}, "notes_on_the_results": {"doubts": ["Its saddle wasn't followed down to the reactants and the products.", "Its product is a neutral HfC₁₁H₂₇N₃O₂ with no bond to the face or the layer, which could desorb. That wasn't calculated, so its rate isn't that of anything's staying, and leaves out any escape before that product falls back."]}}]}, "SiO₂": {"note": "These take the layer as given, though r²SCAN+rVV10 doesn't show it to stay at 150 or 250 or 350 °C.", "cell": "1.45 nm², with 121 atoms in the slab and its layer, 1×1 k-points and a cutoff of 540 eV", "whole_molecule": {"held_by": "bonding of its Hf to an inhibitor's O", "shortest_distances_Å": {"its Hf to an inhibitor's O": 2.36}, "height_of_its_Hf_above_the_undisturbed_layer's_highest_heavy_atom_Å": 0.9, "bader_charge_of_the_bound_molecule_e": 0.07, "binding_energy_eV": {"r²SCAN+rVV10": -0.97, "rev-vdW-DF2": -0.8, "optB88-vdW": -1.22, "HSE06-D3(BJ)": -0.89, "ωB97M-V": -1.02, "spread": "0.42 eV (43%)"}, "vibrations": "estimated", "desorption": {"log10_prefactor_per_second_at_250_C": 20.8, "log10_rate_constant_per_second": {"r²SCAN+rVV10": [10.6, 12.6, "at once"], "rev-vdW-DF2": [12.6, "at once", "at once"], "optB88-vdW": [7.6, 10.2, 11.9], "HSE06-D3(BJ)": [11.6, "at once", "at once"], "ωB97M-V": [10.0, 12.1, "at once"], "spread": [5.0, null, null]}}}}}, "comparison": {"about": "These are calculated steps on ideal slabs, and no forecast of whether or where a film grows, even where the methods agree. A rule that we built on such steps called 22 of 50 published cases of selective deposition rightly (44%), where always saying “no selectivity” gets 25. What follows comes from the same states as the rates above. The precursor's uptake is how often an empty site gains it for at least a second. Where the bound molecule stays that long, every collision is assumed to count, less any that a calculated saddle before that state turns back. Otherwise it's the collisions times the chance of its likeliest reaction that leaves its central atom there. It has a range where a product can fall back or carry that atom off, or where the whole molecule, if it ignored its neighbours, would fill most sites but leaves within a second, as the further step that uses that state up takes a second or no time. Where r²SCAN+rVV10 has a by-product leave within that second, its calculated exit is the further step, and gives no range. By our own criterion the inhibitor stays where a lone molecule takes the layer's form within 100 s at 100 Pa, and then can't return to the gas within a second. A form that loses an H to a metal, or an acidic one to a bare metallic nitride's N or a metal's adsorbed O (whose hop to the metal is assumed), stays instead unless it's over 0.2 eV uphill in free energy, with that H adsorbed or gone as H₂ at 0.1 Pa, and always where we lack the H's energy. The layer is then taken to be complete, unless heat removes one of its molecules, or takes one over the top of a scission on a metal (other than a β hydrogen's), within a second, which may only thin it, and the precursor then has no rate. Nor has it where a form that wouldn't last crosses such a top, or loses one of two fragments other than H, sooner than it returns to the gas. Otherwise, where no form stays the surface is taken to be clean, though a few molecules may still break there, and where only another form does, whose layer wasn't calculated, the precursor has no rate. A layer is full by our own cut-off on what a further molecule gains, and a missing molecule's site is as it was before the inhibitor came. Further bonds, cross-links and reactions of a molecule's leftover ligands are left out, and only a few sorts of loss were searched. A form that has given off a by-product is assumed not to return, though on a hydroxylated oxide it might, by taking a neighbouring OH's proton.", "the_inhibitor's_fate": {"Cu(111)": {"note": "These leave out a possible way of decomposing, which wasn't searched.", "r²SCAN+rVV10": ["stays", "stays", "stays"], "rev-vdW-DF2": ["stays", "stays", "stays but may not fill its layer"], "optB88-vdW": ["stays", "stays", "stays"]}, "SiO₂": {"r²SCAN+rVV10": ["is thinned by heat", "is thinned by heat", "is thinned by heat"], "rev-vdW-DF2": ["is thinned by heat", "is thinned by heat", "is thinned by heat"], "optB88-vdW": ["is thinned by heat", "is thinned by heat", "is thinned by heat"], "HSE06-D3(BJ)": ["stays", "is thinned by heat", "is thinned by heat"], "ωB97M-V": ["is thinned by heat", "is thinned by heat", "is thinned by heat"]}}, "log10_of_the_precursor's_uptake_on_Cu(111)_over_that_on_SiO₂": {"without the inhibitor": {"r²SCAN+rVV10": [0.0, 0.0, 0.0], "rev-vdW-DF2": [0.0, -0.4, -1.5], "optB88-vdW": [0.0, 0.0, -0.3], "spread": [0.0, 0.4, 1.5]}}, "at_250_C": {"the inhibitor": "By r²SCAN+rVV10, on Cu(111) the inhibitor stays, and on SiO₂ it is thinned by heat. On Cu(111) the layer's form lasts only if the H that it loses is carried off. On Cu(111) H₂O removes a better-held molecule of the layer in about 10^-1 s (C₂H₃O₂* + H₂O → AcOH + OH*, +0.7 eV). What that leaves can differ from the calculated gap. On Cu(111) the layer may decompose far sooner than calculated, by a scission that wasn't searched. On SiO₂ heat removes a better-held molecule of the layer in about 10^-3 s (C₂H₃O₂* + H* → AcOH, +1.6 eV), but that uses up the acidic H, and so only thins it. What that leaves can differ from the calculated gap. On SiO₂ H₂O removes a better-held molecule of the layer in very roughly 10^-2 s (C₂H₃O₂* + H₂O → AcOH + OH*, +0.1 eV). What that leaves can differ from the calculated gap.", "without the inhibitor": "By r²SCAN+rVV10, on Cu(111) the precursor is taken up by reacting (Hf(NEtMe)₄ → C₁₂H₃₁HfN₄* + H*, by C–H scission), at about 10^4 s⁻¹. On Cu(111) that holds only if the H that it loses doesn't return. On SiO₂ the precursor is taken up by reacting (O–H* + Hf(NEtMe)₄ → O–Hf(NEtMe)₃* + HNEtMe, with further changes of bonds), at about 10^4 s⁻¹. On SiO₂ DFT didn't search for a barrier on the way to that path's start, so the rate may be too high. Its calculated uptake is within tenfold on the two by all 3 methods. It's over 1 s⁻¹ on both by all 3 methods."}}}